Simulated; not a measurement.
{"series": "Cu(CH3C(O)CHC(CH2)O)(acac)* → Cu(acac)* + CH3C(O)CHC(CH2)O* (acac is acetylacetonate, C5H7O2), on the clean faces of conductors", "what_changes": "the face", "about": "These values are gathered from the members' own records, and the series may have further members that aren't given here. A pair of members is compared in the methods that have both. The methods disagree on it if two put it in opposite orders, each by more than any stated margin, and it's otherwise too close to tell if one is within that margin. Signs are counted likewise. A percentage is null where the mean size is within the margin. Agreement between methods doesn't show that they're right.", "quantities": [{"quantity": "the reaction's energy, in eV", "methods_and_checks": ["Plane-wave PAW DFT. rev-vdW-DF2 made the structures and vibrations, from starts that learned potentials proposed, and r²SCAN+rVV10, optB88-vdW and RPBE are single points on those structures. optB88-vdW is close kin to rev-vdW-DF2, so their agreement shows little, and RPBE has no dispersion, so it binds large fragments too weakly. A star marks what is adsorbed. Each fragment is alone in its cell on a clean face, where a film that grows is crowded and rough. Energies are electronic, with no zero-point energy unless they say so. Against 9 binding energies of H, O and small molecules on Ru, Rh and Ir, derived from measurements, the mean absolute error was 0.33 eV (29% of the mean size) in rev-vdW-DF2, 0.49 (43%) in r²SCAN+rVV10, 0.33 (29%) in optB88-vdW and 0.29 (25%) in RPBE. In rev-vdW-DF2, all of them were too strong. RPBE's error is mostly that of NH₃ and two alkanes, which it binds too weakly or not at all. In rev-vdW-DF2, 7 differences between them of over 0.2 eV (0.61 on average) were 25% off, and 100% had the right sign. So rev-vdW-DF2 missed our pass mark (0.2 eV and 25%, with differences under 50% off and 85% right in sign). Trends between faces are barely tested. No measured case had a halogen, a precursor or a large ligand, or was on Mo or a compound. In all 26 whole reactions that were checked against tabulated enthalpies (of metal halides, carbonyls and RuO₄), all four methods put the way from the gaseous precursor to the film too far uphill, by a mean 1.6 to 1.9 eV a molecule (47% to 57% of the mean size). Their spread doesn't show this error, and how it's shared among the steps is unknown."], "members": [{"member": "Cu(111)", "rev-vdW-DF2": 0.23, "r²SCAN+rVV10": 0.26, "optB88-vdW": 0.31, "RPBE": -0.19}, {"member": "η₂-CuAl(001)", "rev-vdW-DF2": -0.79, "r²SCAN+rVV10": -0.62, "optB88-vdW": -0.84, "RPBE": -0.78}, {"member": "θ-CuAl₂(001)", "note": "Cu(CH3C(O)CHC(CH2)O)(acac)* moves an atom of the slab by 0.79 Å, so it doesn't simply lie on the face as that was cut. Cu(CH3C(O)CHC(CH2)O)(acac)* is 0.44 eV higher in rev-vdW-DF2 in the lowest pose found with no bond past the usual limit. Cu(acac)* moves distant atoms of the slab by up to 0.51 Å, so its energy may include a change of the face itself.", "rev-vdW-DF2": -1.01, "r²SCAN+rVV10": -1.03, "optB88-vdW": -1.05, "RPBE": -0.9}, {"member": "θ-CuAl₂(101)", "rev-vdW-DF2": -0.57, "r²SCAN+rVV10": -0.52, "optB88-vdW": -0.5, "RPBE": -0.79}], "agreement": {"margin": 0.05, "all methods but RPBE": {"on_each_member's_sign": {"agree": 4, "disagree": 0}, "on_each_pair's_order": {"agree": 6, "disagree": 0}}, "all methods": {"on_each_member's_sign": {"agree": 3, "disagree": 1}, "on_each_pair's_order": {"agree": 5, "disagree": 0, "too_close_to_tell": 1}}, "r²SCAN+rVV10 against rev-vdW-DF2": {"on_each_member's_sign": {"agree": 4, "disagree": 0}, "on_each_pair's_order": {"agree": 6, "disagree": 0}, "mean_difference": 0.0575, "mean_absolute_difference_as_percent_of_the_mean_size": 10.4, "mean_absolute_difference_in_changes_between_members_as_percent_of_their_mean_size": 15.0}, "optB88-vdW against rev-vdW-DF2": {"on_each_member's_sign": {"agree": 4, "disagree": 0}, "on_each_pair's_order": {"agree": 6, "disagree": 0}, "mean_difference": 0.015, "mean_absolute_difference_as_percent_of_the_mean_size": 9.2, "mean_absolute_difference_in_changes_between_members_as_percent_of_their_mean_size": 12.7}, "RPBE against rev-vdW-DF2": {"on_each_member's_sign": {"agree": 3, "disagree": 1}, "on_each_pair's_order": {"agree": 5, "disagree": 0, "too_close_to_tell": 1}, "mean_difference": -0.13, "mean_absolute_difference_as_percent_of_the_mean_size": 29.2, "mean_absolute_difference_in_changes_between_members_as_percent_of_their_mean_size": 46.2}}}, {"quantity": "the barrier, as the rise from the reactants to the highest of them, the top and the products, in eV", "methods_and_checks": ["Plane-wave PAW DFT. rev-vdW-DF2 made the structures and vibrations, from starts that learned potentials proposed, and r²SCAN+rVV10, optB88-vdW and RPBE are single points on those structures. optB88-vdW is close kin to rev-vdW-DF2, so their agreement shows little, and RPBE has no dispersion, so it binds large fragments too weakly. A star marks what is adsorbed. Each fragment is alone in its cell on a clean face, where a film that grows is crowded and rough. Energies are electronic, with no zero-point energy unless they say so. Against 15 barriers of small molecules on Ru, Rh, Ir and NiAl, derived from measurements (three are those of functionals that match molecular beams, one of them RPBE), the mean absolute error was 0.41 eV (46% of the mean size) in rev-vdW-DF2, 0.50 (55%) in r²SCAN+rVV10, 0.35 (39%) in optB88-vdW and 0.16 (18%) in RPBE. On average rev-vdW-DF2 put the 7 from the gas 0.56 eV (77%) too low, the 5 splittings on the surface 0.29 eV (31%) too low and the 3 recombinations 0.28 eV (22%) too high. In rev-vdW-DF2, 29 differences between them of over 0.2 eV (0.87 on average) were 58% off, and 86% had the right sign. So rev-vdW-DF2 missed our pass mark (0.2 eV and 25%, with differences under 50% off and 85% right in sign). RPBE met it. Trends between faces are barely tested. No measured case had a halogen, a precursor or a large ligand, or was on Mo or a silicide. In all 26 whole reactions that were checked against tabulated enthalpies (of metal halides, carbonyls and RuO₄), all four methods put the way from the gaseous precursor to the film too far uphill, by a mean 1.6 to 1.9 eV a molecule (47% to 57% of the mean size). Their spread doesn't show this error, and how it's shared among the steps is unknown."], "members": [{"member": "Cu(111)", "rev-vdW-DF2": 0.47, "r²SCAN+rVV10": 0.5, "optB88-vdW": 0.49, "RPBE": 0.51}, {"member": "η₂-CuAl(001)", "rev-vdW-DF2": 1.26, "r²SCAN+rVV10": 1.41, "optB88-vdW": 1.28, "RPBE": 0.89}, {"member": "θ-CuAl₂(001)", "note": "The Cu–O distance is already 2.33 Å in the minimum before this saddle, as such a bond is stretched in the reactant too. Cu(CH3C(O)CHC(CH2)O)(acac)* moves an atom of the slab by 0.79 Å, so it doesn't simply lie on the face as that was cut. Cu(CH3C(O)CHC(CH2)O)(acac)* is 0.44 eV higher in rev-vdW-DF2 in the lowest pose found with no bond past the usual limit. Cu(acac)* moves distant atoms of the slab by up to 0.51 Å, so its energy may include a change of the face itself.", "rev-vdW-DF2": 0.46, "r²SCAN+rVV10": 0.52, "optB88-vdW": 0.47, "RPBE": 0.5}, {"member": "θ-CuAl₂(101)", "note": "Further bonds part past its top. On a rigid slab the saddle has no imaginary mode, so its lowest one is left out of the rates.", "rev-vdW-DF2": 0.0, "r²SCAN+rVV10": 0.0, "optB88-vdW": 0.0, "RPBE": 0.02}], "agreement": {"margin": 0.05, "all methods but RPBE": {"on_each_member's_sign": {"agree": 3, "disagree": 0, "too_close_to_tell": 1}, "on_each_pair's_order": {"agree": 5, "disagree": 0, "too_close_to_tell": 1}}, "all methods": {"on_each_member's_sign": {"agree": 3, "disagree": 0, "too_close_to_tell": 1}, "on_each_pair's_order": {"agree": 5, "disagree": 0, "too_close_to_tell": 1}}, "r²SCAN+rVV10 against rev-vdW-DF2": {"on_each_member's_sign": {"agree": 3, "disagree": 0, "too_close_to_tell": 1}, "on_each_pair's_order": {"agree": 5, "disagree": 0, "too_close_to_tell": 1}, "mean_difference": 0.06, "mean_absolute_difference_as_percent_of_the_mean_size": 11.0, "mean_absolute_difference_in_changes_between_members_as_percent_of_their_mean_size": 12.7}, "optB88-vdW against rev-vdW-DF2": {"on_each_member's_sign": {"agree": 3, "disagree": 0, "too_close_to_tell": 1}, "on_each_pair's_order": {"agree": 5, "disagree": 0, "too_close_to_tell": 1}, "mean_difference": 0.0125, "mean_absolute_difference_as_percent_of_the_mean_size": 2.3, "mean_absolute_difference_in_changes_between_members_as_percent_of_their_mean_size": 1.8}, "RPBE against rev-vdW-DF2": {"on_each_member's_sign": {"agree": 3, "disagree": 0, "too_close_to_tell": 1}, "on_each_pair's_order": {"agree": 5, "disagree": 0, "too_close_to_tell": 1}, "mean_difference": -0.0675, "mean_absolute_difference_as_percent_of_the_mean_size": 21.5, "mean_absolute_difference_in_changes_between_members_as_percent_of_their_mean_size": 33.0}}}]}